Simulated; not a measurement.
{"formula": "Ca2LaNi2", "space_group": "C2/c", "property": "Bader charges", "method": {"name": "r²SCAN, with Bader's analysis of the density", "program": "our DFT code", "known_error": "In our tests on over 100 crystals, our DFT code's and VASP's mean charges of an element differed by 0.01 e in the median, and by about 0.3 e at most, in perchlorates, where our DFT code's match a calculation with all the electrons."}, "notes": ["A Bader charge is not an oxidation state: in a salt it's usually smaller, and in an alloy it also counts how the atoms share the space.", "Our own script averages the atoms' charges, and gives any maximum of the density on a bond between two like atoms of a non-metal or metalloid to those atoms.", "Electrons between the atoms, as in an electride, count as an atom's unless the density has a maximum there."], "structure": {"cell": {"a": 13.425, "b": 5.93, "c": 7.264, "beta": 116.82}, "sites": [["Ca", "8f", 0.2001, 0.0849, 0.2868], ["La", "4e", 0, 0.6396, 0.25], ["Ni", "8f", 0.0366, 0.1509, 0.4341]], "relaxed_in": "r²SCAN", "starting_structure": "a calculated one from the Alexandria database"}, "values": {"mean_charges_e": {"Ca": 1.09, "La": 0.98, "Ni": -1.44}, "mean_basin_volumes_Å3": {"Ca": 18.6, "La": 30.6, "Ni": 28.0}, "electrons_outside_the_atoms_per_formula_unit": 0.3}, "ground_state": {"method": "r²SCAN", "program": "our DFT code", "energy_above_hull_meV_per_atom": 88, "magnetic_order": "none"}, "notes_on_the_results": {"notes": ["The density has maxima away from the nuclei, whose 0.30 electrons per formula unit belong to no atom.", "The basins leave out 4% of the cell, where the density is under 0.001 electrons per bohr³ or belongs to no atom."]}, "run_times": {"this_property": ["Our DFT code, r²SCAN single point with Bader charges (10 atoms, 384 k-points): 19 s on 16 vCPUs (AMD EPYC)."]}}